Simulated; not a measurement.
{"formula": "Ti6CoAs2", "space_group": "P-62m", "property": "magnetic moments under pressure", "method": {"name": "r²SCAN, from cells of slightly less and more volume with the shape and atoms relaxed, at 0 K", "program": "dft", "known_error": "In our tests of r²SCAN on three strongly magnetic metals, the net moment's fall with pressure was within 12% of the measured one in two of them, but three times too small in YFe₂, and in 29 crystals whose d ln m/d ln V was 1 or more, another meta-GGA found no magnetic order in half, and typically differed by a factor of two in the rest."}, "notes": ["The remaining notes are on the crystal's structure and ground state.", "r²SCAN puts the magnetic metals Cr, Fe and Co too low in energy beside many of their compounds, so one that has been made can seem unstable, most of all where that element is among its competing phases."], "caution": "The crystal's structure or ground state is in some doubt; see the notes after the results.", "structure": {"cell": {"a": 6.958, "c": 3.322}, "sites": [["Ti", "3f", 0.4089, 0, 0], ["Ti", "3g", 0.752, 0, 0.5], ["Co", "1a", 0, 0, 0], ["As", "2d", "1/3", "2/3", 0.5]], "relaxed_in": "r²SCAN", "starting_structure": "a calculated one, made by putting other elements into a structure from the Materials Project or the Crystallography Open Database and relaxing it with the learned potential PET-OMat"}, "values": {"log_moment_slope_with_log_volume": 7.91, "hydrostatic_bulk_modulus_GPa": 144}, "ground_state": {"method": "r²SCAN", "program": "dft", "energy_above_hull_meV_per_atom": 13, "magnetic_order": "antiferromagnetic"}, "notes_on_the_results": {"notes": ["With 2% less and more volume (steps of 0.02 in ln V), and the shape and atoms relaxed, in the same magnetic order, the pressure changes by +2.99 and −2.75 GPa, which is a bulk modulus of 144 GPa. Each 1% of volume changes a by 0.27% and c by 0.46%.", "The integral of the spin density's size, which is 0.21 μB per atom, changes by −16.54% when squeezed and by +15.09% when stretched, so d ln m/d ln V is 7.91.", "The remaining notes are on the crystal's structure and ground state.", "DFT often gives a metal weak moments that the real one lacks, so this one's may not be real."]}, "run_times": {"this_property": ["r²SCAN relaxation in a fixed cell, 6 runs (18 atoms, 300 k-points, spin-polarised): from 90 s (2 steps) to 2.6 min (4 steps) on 16 vCPUs (AMD EPYC), summing to 12 min."]}}